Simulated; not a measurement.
{"formula": "BaTiSe3", "space_group": "P6_3/mmc", "property": "relaxed structure and formation energy", "method": {"name": "r²SCAN+rVV10", "program": "dft", "known_error": "On compounds with a large volume per atom in our tests, it missed measured formation enthalpies by 0.06 eV per atom and volumes by 1.7% on average. Its competing phases and elements may have used one too. Put on one zero, their energies agreed within 0.13 meV per atom in nine of ten, but about one magnetic run in fifty ended in another state."}, "notes": ["A learned potential took the relaxation's first steps, and DFT finished it. No distortion of lower symmetry was looked for, except any that an order of spins or orbitals brings, so the crystal may be unstable against one.", "The hull is built from a list of measured and predicted phases of these elements, in the same method. Most of those were relaxed by a learned potential and then loosely by DFT, which in a few left the potential's cell as it was.", "In our tests the cohesive energies of 22 transition metals missed by 0.4 eV per atom on average, and a compound carries its elements' errors in proportion.", "The formation energy is relative to bcc Ba, ω-Ti (lower in r²SCAN+rVV10 than its usual form) and trigonal Se.", "Our list of phases has no other structure of this formula, so none was compared."], "caution": "Some of these results are doubtful; see the notes after them.", "structure": {"cell": {"a": 7.028, "c": 6.008}, "sites": [["Ba", "2c", "1/3", "2/3", 0.25], ["Ti", "2a", 0, 0, 0], ["Se", "6h", 0.8306, 0.6612, 0.25]], "relaxed_in": "r²SCAN+rVV10", "before_relaxation": {"source": "a calculated one from the Materials Project", "space_group": "P6_3/mmc", "cell": {"a": 7.108, "c": 6.051}, "sites": [["Ba", "2c", "1/3", "2/3", 0.25], ["Ti", "2a", 0, 0, 0], ["Se", "6h", 0.8326, 0.6652, 0.25]]}}, "values": {"formation_energy_eV_per_atom": -1.766, "energy_above_hull_meV_per_atom": 5, "cohesive_energy_eV_per_atom": 4.82, "band_gap_eV": 0.0, "states_at_fermi_level_per_eV_per_atom": 0.22, "unenhanced_sommerfeld_coefficient_mJ_per_K2_per_mol_of_atoms": 0.53, "density_g_per_cm3": 5.46, "volume_Å3_per_atom": 25.7, "magnetic_order": "none", "dimensions_of_bonding": 3, "is_polar": false, "nearest_neighbours_Å": {"Ti–Se": 2.55, "Ba–Se": 3.51}, "neighbours": {"Ba": "12 Se (6 at 3.51 and 6 at 3.61 Å) [BaSe₁₂ anticuboctahedron]", "Ti": "6 Se at 2.55 Å and 2 Ti at 3.00 Å [TiSe₆ octahedron]", "Se": "2 Ti at 2.55 Å (72° apart) and 4 Ba (2 at 3.51 and 2 at 3.61 Å)"}, "lowest_mixture_of_other_formulas": [{"formula": "Ba2TiSe4", "space_group": "P2_1/m", "share_of_atoms": 0.7, "formation_energy_eV_per_atom": -1.971, "structure_is_from": "Alexandria"}, {"formula": "TiSe2", "space_group": "P-3m1", "share_of_atoms": 0.3, "formation_energy_eV_per_atom": -1.304, "structure_is_from": "the Materials Project"}], "energy_above_that_mixture_meV_per_atom": 5}, "measured": ["Measured: band gap 0.2 eV (polarised FTIR transmission)."], "notes_on_the_results": {"notes": ["The states at the Fermi level are averaged over about 0.1 eV. Its bands overlap so little that this average may be what gives it most of them, so they and the Sommerfeld coefficient are only rough.", "In a separate calculation of its elastic constants at 0 K, a strain lowered the structure's energy, so it came out mechanically unstable. These values are for it undistorted.", "The relaxed crystal is itself among the listed phases, one from the Materials Project, and the Materials Project or the COD lists a sample in its space group.", "No lower state came from starting with parallel spins. The first, coarse run had moments, which died in the relaxation.", "It has no gap, as the valence and conduction bands overlap, by at least 0.18 eV."]}, "run_times": {"relaxation_and_ground_state": ["r²SCAN+rVV10 single point, 5 runs (10 atoms): from 9 s (150 k-points, light settings) to 21 s (392 k-points) on 4 vCPUs (Intel Xeon), summing to 79 s.", "r²SCAN+rVV10 relaxation, 2 runs (10 atoms, 189 k-points, spin-polarised, 5 steps): 15 to 22 s each on 16 vCPUs (Intel Xeon).", "r²SCAN+rVV10 single point with band energies, 2 runs (10 atoms, 252 k-points): 15 s (bands at 265 k-points) and 24 s (bands at 102 k-points) on 16 vCPUs (Intel Xeon).", "r²SCAN+rVV10 single point with band energies, 2 runs (10 atoms, 252 k-points): 18 s (bands at 21 k-points) and 19 s (bands at 25 k-points) on 4 vCPUs (Intel Xeon).", "Together these used 28 vCPU-minutes."]}}